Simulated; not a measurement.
{"material": "amorphous Hf₅₉La₂₂Ti₁₉ oxide", "nominal_atomic_percent": {"Hf": 20.42, "La": 7.61, "O": 65.4, "Ti": 6.57}, "how_its_cells_were_made": "The learned potential PET-MAD-S 1.6 cooled 6 melts of about 101 atoms (starting temperature 4300 to 4500 K) at 96 to 98 K/ps, with its pressure corrected to DFT's, to 45% of their starting temperature, and then to 300 K in a few ps. VASP, in r²SCAN+rVV10 without spin, then relaxed each glass's atoms and volume at 0 K. Springs kept the hot anions from pairing. So fast a quench leaves more disorder than a real glass has, and the composition may really crystallise or unmix.", "cell": "Number 2 of 6. One cell's values scatter about the glass's.", "atoms_in_the_cell": {"Hf": 21, "La": 8, "O": 66, "Ti": 6}, "structure": {"method": "A learned potential's quench, last relaxed in r²SCAN+rVV10 by our DFT code.", "cubic_cell_side_angstrom": 11.048, "positions_angstrom": {"Hf": [[1.8, 10.63, 0.56], [8.54, 9.04, 5.55], [0.16, 8.93, 7.93], [5.45, 8.47, 7.55], [1.01, 5.25, 4.09], [5.86, 4.99, 5.15], [6.82, 2.2, 10.35], [9.01, 7.32, 2.84], [7.88, 10.37, 9.01], [9.13, 4.55, 0.2], [0.2, 7.83, 0.05], [2.83, 2.58, 9.26], [1.26, 4.73, 0.05], [3.37, 3.02, 5.57], [3.07, 10.67, 6.59], [6.5, 5.55, 1.96], [0.49, 3.96, 7.21], [10.55, 0.4, 6.28], [4.6, 0.06, 9.44], [2.9, 6.91, 6.16], [9.29, 5.78, 5.8]], "La": [[4.75, 0.02, 2.36], [10.52, 1.54, 9.79], [5.14, 5.46, 9.83], [0.89, 9.14, 3.92], [0.42, 1.93, 2.75], [8.63, 10.57, 1.65], [3.33, 6.92, 1.9], [6.52, 0.94, 5.98]], "O": [[6.4, 9.71, 1.11], [9.4, 9.23, 3.63], [10.93, 2.09, 7.23], [4.73, 5.28, 1.13], [3.58, 9.44, 8.47], [1.63, 7.58, 7.82], [4.67, 2.02, 10.18], [3.8, 10.58, 0.16], [2.59, 8.93, 5.67], [6.43, 1.41, 1.16], [10.66, 5.9, 0.03], [9.32, 7.42, 7.08], [1.16, 10.68, 7.37], [7.48, 5.0, 6.39], [6.4, 3.73, 8.91], [8.69, 0.05, 5.67], [6.76, 9.53, 4.53], [10.22, 7.96, 9.39], [3.98, 6.92, 8.09], [8.5, 5.63, 9.62], [4.43, 8.8, 3.08], [6.48, 0.81, 8.78], [3.91, 5.1, 5.68], [1.52, 5.12, 2.05], [4.34, 7.82, 10.63], [8.02, 8.69, 10.13], [8.72, 3.09, 9.76], [8.91, 1.81, 2.56], [1.48, 8.76, 1.53], [8.71, 5.52, 1.94], [1.34, 5.56, 6.18], [5.29, 6.17, 3.55], [7.21, 3.79, 0.78], [6.67, 6.65, 0.18], [8.02, 7.08, 4.78], [6.79, 4.09, 3.48], [5.06, 10.27, 6.68], [9.76, 4.79, 7.56], [3.08, 4.24, 10.33], [10.5, 4.25, 5.08], [5.39, 3.08, 5.59], [10.78, 3.36, 0.65], [1.95, 3.39, 4.22], [10.6, 9.28, 5.99], [7.02, 7.57, 2.52], [9.76, 8.31, 1.27], [3.54, 1.03, 8.06], [1.33, 9.22, 9.92], [0.36, 0.43, 4.5], [6.64, 7.07, 8.46], [9.78, 10.61, 8.3], [2.28, 0.43, 2.29], [0.81, 3.7, 9.24], [1.97, 6.71, 10.67], [7.42, 9.31, 7.28], [2.25, 6.87, 4.12], [3.45, 1.03, 5.23], [2.52, 3.28, 7.32], [1.78, 1.26, 10.31], [6.34, 1.3, 3.65], [10.9, 0.23, 0.93], [5.9, 9.52, 9.39], [8.1, 2.37, 7.15], [5.16, 7.46, 5.77], [8.34, 0.61, 10.53], [10.52, 6.67, 4.09]], "Ti": [[6.23, 8.41, 10.95], [8.03, 3.85, 7.98], [7.22, 2.43, 2.55], [5.82, 8.08, 3.99], [2.87, 7.94, 9.35], [8.45, 7.21, 8.86]]}}, "density": {"method": "The volume that VASP's r²SCAN+rVV10 gave after the learned potential's quench.", "known_error": "It was 4% from the measured density (root mean square) in 45 oxide glasses and dense films.", "g_per_cm3": 7.64}, "thermal_conductivity": {"method": "Calculated by the harmonic theory of Allen and Feldman, in r²SCAN+rVV10 without spin, by our plane-wave PAW DFT code. That relaxed the cell's atoms again at its volume, to 0.003 eV/Å, and found its force constants by perturbation theory, at 500 eV and Γ. They were interpolated to 4×4×4 wavevectors, with the long-ranged forces of the Born charges. A mode's diffusivity sums its couplings to the others by the heat flux, and we gave that sum's delta function a Gaussian's standard deviation of 1.1 meV, which is four spacings of the lower half of the modes. The modes have Bose–Einstein statistics, and the structure is frozen at every temperature. Anharmonicity, the long free paths of sound waves, any electrons' heat and a film's interfaces are left out.", "known_error": "It usually reads low, and it failed its check on films. For about 55 bulk oxide glasses at room temperature, it gave a median 0.8 of the measured value, and 0.65 to 1.1 for eight in ten. About a quarter of those were measured as diffusivities, which we multiplied by our own heat capacities. For 19 oxide and nitride films the median was 0.8 too, but that range was 0.5 to 1.6, and it predicted the changes between one laboratory's films no better than assuming none. In–Zn and In–Ga–Zn oxides read 0.45 to 0.75, and no oxide of Hf or Zr could be checked. Other temperatures are nearly unchecked, and the cold values can be much lower still, as Si₃N₄'s was at 100 K.", "at_300_k_w_per_m_k": 0.775, "along_x_y_and_z_at_300_k_w_per_m_k": [0.832, 0.742, 0.752], "by_temperature_w_per_m_k": {"100 K": 0.388, "150 K": 0.533, "200 K": 0.642, "250 K": 0.72, "300 K": 0.775, "400 K": 0.845, "500 K": 0.883, "600 K": 0.906}}, "dielectric_response": {"method": "Perturbation theory in r²SCAN+rVV10 by our DFT code, on a shifted 2×2×2 mesh, with the ions' part from the harmonic modes at Γ. One soft mode can dominate that part in a cell.", "known_error": "These weren't themselves checked against measurements. In 356 oxide cells both constants were a median 2% above those of a method in VASP, whose static constant erred by about 25% against measured oxides. That one was 1.6 to 1.8 times too high for five of nine films with much La or Zr, and only 0.4 to 0.6 of the four highest measured constants, those of Nb₂O₅, SrTa₂O₆, LaLuO₃ and a bismuth borate.", "electronic_dielectric_constant": 4.34, "static_dielectric_constant": 20.6, "mean_born_charges_e": {"Hf": 4.92, "La": 4.34, "O": -2.51, "Ti": 4.57}}, "run_times": ["r²SCAN+rVV10 relaxation, perturbation theory with a field and Allen–Feldman sums in our DFT code (101 atoms): 769 s on 16 vCPUs (AMD EPYC)."]}